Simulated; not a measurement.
{"formula": "YAs3O9", "space_group": "Cc", "property": "electronic permittivity and Born charges", "method": {"name": "HSE06 perturbation theory, with the ions held, on the structure from r²SCAN", "program": "dft", "known_error": "In our tests of HSE06 on 19 crystals without moments, the electronic permittivity was typically 2% from the measured one, and at worst 35% too low."}, "notes": ["The indices and the reflectance, at normal incidence, hold well below the gap and above the vibrations, and the polarisability is by Clausius and Mossotti's relation. A single permittivity is a mean over directions, and the single index and the reflectance follow from the mean electronic permittivity. The principal indices are listed lowest first, and the birefringence is their spread.", "Tensors have x along a and y in the plane of a and b, and a Born tensor is that of the atom at its site's listed position, with a row for each direction of the field. An element's sites are numbered in the structure's order.", "The structure's stability wasn't tested in HSE06.", "The remaining notes are on the crystal's structure and ground state.", "The gap in r²SCAN is typically 20 to 30% too narrow, by our tests."], "structure": {"cell": {"a": 14.724, "b": 6.96, "c": 10.48, "beta": 128.08}, "sites": [["Y", "4a", 0, 0.2298, 0], ["As", "4a", 0.1464, 0.4187, 0.8317], ["As", "4a", 0.2606, 0.0714, 0.7826], ["As", "4a", 0.3542, 0.3905, 0.6691], ["O", "4a", 0.0558, 0.3177, 0.8525], ["O", "4a", 0.0982, 0.4853, 0.1577], ["O", "4a", 0.1304, 0.0138, 0.6216], ["O", "4a", 0.2212, 0.4001, 0.4761], ["O", "4a", 0.2581, 0.2569, 0.8939], ["O", "4a", 0.3413, 0.1626, 0.7252], ["O", "4a", 0.3435, 0.0946, 0.4151], ["O", "4a", 0.3607, 0.4456, 0.287], ["O", "4a", 0.463, 0.3802, 0.6642]], "relaxed_in": "r²SCAN", "starting_structure": "a guess, made by putting other elements into another crystal's structure, and relaxing or resizing it with learned potentials"}, "values": {"electronic_permittivity": 2.66, "refractive_index": 1.63, "principal_refractive_indices": [1.615, 1.63, 1.646], "birefringence": 0.031, "reflectance_below_the_gap": 0.057, "electronic_polarisability_Å3_per_formula_unit": 18.0, "electronic_permittivity_tensor": [[2.69, 0, -0.03], [0, 2.66, 0], [-0.03, 0, 2.62]], "born_charges_e": [{"site": "Y", "mean": 4.22, "tensor": [[4.43, -0.05, -0.61], [-0.12, 4.13, 0.06], [0.62, 0.19, 4.09]]}, {"site": "As1", "mean": 3.65, "tensor": [[3.75, 0.06, 0.4], [-0.2, 3.56, -0.28], [-0.53, 0.68, 3.62]]}, {"site": "As2", "mean": 3.67, "tensor": [[3.76, -0.44, -0.01], [0.58, 4.06, 0.18], [-0.17, -0.19, 3.19]]}, {"site": "As3", "mean": 3.69, "tensor": [[3.57, 0.81, -0.14], [-0.48, 3.58, -0.38], [-0.23, 0.06, 3.92]]}, {"site": "O1", "mean": -1.69, "tensor": [[-2.53, -0.63, 0.62], [-0.54, -1.24, 0.25], [0.51, 0.11, -1.29]]}, {"site": "O2", "mean": -1.65, "tensor": [[-1.13, -0.07, -0.04], [-0.01, -1.73, -0.79], [0.07, -0.93, -2.07]]}, {"site": "O3", "mean": -1.65, "tensor": [[-1.56, -0.49, -0.63], [-0.6, -1.73, -0.71], [-0.58, -0.57, -1.67]]}, {"site": "O4", "mean": -1.76, "tensor": [[-1.13, 0.19, -0.51], [0.32, -1.39, 0.88], [-0.49, 0.84, -2.75]]}, {"site": "O5", "mean": -1.73, "tensor": [[-1.9, 1.14, 0.15], [1.01, -2.2, -0.25], [0.36, -0.43, -1.08]]}, {"site": "O6", "mean": -1.78, "tensor": [[-2.02, -1.06, 0.46], [-1.04, -2.18, 0.5], [0.55, 0.56, -1.13]]}, {"site": "O7", "mean": -1.65, "tensor": [[-1.55, -0.54, -0.37], [-0.59, -1.93, -0.65], [-0.54, -0.62, -1.48]]}, {"site": "O8", "mean": -1.64, "tensor": [[-1.17, 0.09, 0.04], [-0.04, -1.75, 0.86], [0.02, 0.83, -2.01]]}, {"site": "O9", "mean": -1.68, "tensor": [[-2.53, 0.32, 0.63], [0.43, -1.18, -0.2], [0.43, -0.19, -1.32]]}]}, "ground_state": {"method": "r²SCAN", "program": "dft", "energy_above_hull_meV_per_atom": 46, "magnetic_order": "none"}, "run_times": {"this_property": ["HSE06 single point (26 atoms, 12 k-points): 45 s on 16 vCPUs (Intel Xeon).", "HSE06 DFPT permittivity and Born charges with their ground state (26 atoms, 12 k-points, further k-points of its own for the field's response): 2.6 min on 32 vCPUs (Intel Xeon).", "Together these used 95 vCPU-minutes."]}}